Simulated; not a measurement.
{"fragment": "SiH2F", "formula": "SiH2F", "face": "δ-Ni₂Si(100)", "about": "Part of a network of reactions for the thermal atomic layer deposition of Ni2Si on itself. The slab was cut from the crystal at rev-vdW-DF2's lattice (a = 5.016, b = 3.715, c = 7.040 Å), and is 6.9 Å thick, with its lowest 44% of atoms held and Ni outermost. In rev-vdW-DF2 it had the lowest surface energy, by only 1 to 3%, of 57 endings of 9 low-index faces that aren't polar, each in its smallest cell, at chemical potentials midway between those of the film's equilibria with its two neighbouring solids. In rev-vdW-DF2's tests of this slab with Cl, CO and an adatom, a finer k-mesh than the energies' moved an energy of adsorption by up to 0.007 eV (0.5%), a wider cell (where the site was the same) by 0.009 eV (0.7%), and more held layers by 0.07 eV (5.0%), where the percentages are of those energies' mean size. The film is taken to be this form of the crystal, though it may grow in another, or be amorphous.", "method": "Plane-wave PAW DFT. rev-vdW-DF2 made the structures and vibrations, from starts that learned potentials proposed, and r²SCAN+rVV10, optB88-vdW and RPBE are single points on those structures. optB88-vdW is close kin to rev-vdW-DF2, so their agreement shows little, and RPBE has no dispersion, so it binds large fragments too weakly. A star marks what is adsorbed. Each fragment is alone in its cell on a clean face, where a film that grows is crowded and rough. Energies are electronic, with no zero-point energy unless they say so. The slab is Ni48Si24, with its lowest 32 atoms held, in a cell of 1.05 nm² by 22.5 Å, with a dipole correction. Its k-mesh is 2×2 shifted for structures and 3×3 for energies, which are extrapolated from a Gaussian smearing of 0.2 eV. Each energy had a search for lower electronic states. rev-vdW-DF2's also tested for a magnet, and the other methods have spin only where it found one. Free molecules and solids were relaxed in rev-vdW-DF2 too, in cells and meshes of their own, and each method has one cutoff for them and the slab. Atoms count as bonded within 1.22 times the sum of their covalent radii plus 0.1 Å, and hollows of different stacking aren't told apart. Wavenumbers are with the slab held still, so by the reduced mass the stretch of a bond to one of its atoms is too low, by up to about half where that atom is much the lighter.", "search": "The learned potential PET-MAD relaxed 40 starts, which were made by docking it at random sites. It then tried 16 changes to the lowest. Another learned potential relaxed 96 more starts. DFT relaxed 2 of the proposed structures.", "known_errors": ["Against 9 binding energies of H, O and small molecules on Ru, Rh and Ir, derived from measurements, the mean absolute error was 0.33 eV (29% of the mean size) in rev-vdW-DF2, 0.49 (43%) in r²SCAN+rVV10, 0.33 (29%) in optB88-vdW and 0.29 (25%) in RPBE. In rev-vdW-DF2, all of them were too strong. RPBE's error is mostly that of NH₃ and two alkanes, which it binds too weakly or not at all. In rev-vdW-DF2, 7 differences between them of over 0.2 eV (0.61 on average) were 25% off, and 100% had the right sign. So rev-vdW-DF2 missed our pass mark (0.2 eV and 25%, with differences under 50% off and 85% right in sign). Trends between faces are barely tested. No measured case had a halogen, a precursor or a large ligand, or was on Mo or a compound.", "A random 75 early fragments were searched again, about three times as hard and from another seed. In rev-vdW-DF2 that found a state over 0.1 eV lower (3% of a mean formation energy) in 6 of them, by at most 0.8 eV. The larger ones among them had had about 50 to 65 starts on PET-MAD, where later ones have 112."], "first_starts_that_became_something_else_on_PET-MAD": {"SiF* + 2 H*": 1}, "formation_energy_eV": {"reaction": "HF(g) + SiH4(g) → SiH2F* + 1.5 H2(g)", "rev-vdW-DF2": -3.0, "r²SCAN+rVV10": -3.42, "optB88-vdW": -2.82, "RPBE": -2.29, "range": "1.13 eV, 39% of their mean size (0.60 eV without RPBE)", "signs": "agree"}, "in_rev-vdW-DF2": {"bonded": "Si to 3 Ni and 1 Si; H to 1 Ni (×2)", "bonds_to_the_slab_Å": {"Si2–Ni(s)": [2.21, 2.21, 2.42], "Si2–Si(s)": [2.9], "H3–Ni(s)": [1.63], "H4–Ni(s)": [1.63]}, "own_bonds_Å": {"F1–Si2": 1.61, "Si2–H3": 1.66, "Si2–H4": 1.66}, "bader_charge_e": 0.11, "bader_charges_e": {"F1": -0.86, "Si2": 1.96, "H3": -0.49, "H4": -0.49}, "work_function_eV": {"clean": 4.95, "with_it": 5.12}, "d_band_centre_of_the_bonded_atoms_when_clean_eV": -1.52, "largest_move_of_a_slab_atom_Å": 0.37, "wavenumbers_cm-1": "94 148 204 261 314 537 580 839 1052 1160 1523 1530", "poses_and_their_eV_above_it_on_the_structures_mesh": [["Si to 3 Ni and 1 Si; H to 1 Ni (×2)", 0.0], ["Si to 2 Ni and 1 Si; H to 1 Ni (×2)", 0.23]], "structure_Å": "F1 0.00 0.00 2.16; Si2 0.82 0.87 1.08; H3 0.55 2.42 1.59; H4 2.39 0.68 1.59; Ni(s) 0.61 0.64 -1.32; Si(s) 2.22 2.34 -0.99; Ni(s) 0.00 2.66 0.07; Ni(s) 2.65 0.14 0.07"}, "run_times": ["a search for a fragment's poses with the learned potential PET-MAD (76 atoms): 125 s on 16 vCPUs (AMD EPYC).", "relaxations with a learned potential, and not DFT (76 atoms): 11 s on one shared H100.", "rev-vdW-DF2 relaxation of a slab, 3 runs (72 to 76 atoms): 23 to 144 s each on 16 vCPUs (AMD EPYC, Intel Xeon).", "rev-vdW-DF2 single point on a slab, with a search for lower electronic states, 3 runs (72 to 76 atoms): 21 to 203 s each on 16 vCPUs (AMD EPYC).", "r²SCAN+rVV10 single point on a slab, with a search for lower electronic states, 2 runs (72 to 76 atoms): 89 to 136 s each on 16 vCPUs (AMD EPYC).", "optB88-vdW single point on a slab, with a search for lower electronic states, 2 runs (72 to 76 atoms): 32 to 35 s each on 16 vCPUs (AMD EPYC).", "RPBE single point on a slab, with a search for lower electronic states, 2 runs (72 to 76 atoms): 26 to 37 s each on 16 vCPUs (AMD EPYC).", "rev-vdW-DF2 force constants of an adsorbate by finite differences in the DFT code (76 atoms): 311 s on 16 vCPUs (AMD EPYC)."]}